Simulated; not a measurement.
{"formula": "CuMgSi2O6", "space_group": "C2/c", "property": "magnetic ground state among collinear orders", "method": {"name": "r²SCAN+U (U = 3 eV on Cu)", "program": "dft", "known_error": "It can choose the wrong order, or give one to a crystal that really has none, and on three antiferromagnets of divalent Cu in our tests, r²SCAN with a U made the strongest coupling 1.3 to 1.9 times the measured one. Its competing phases and elements may have used any of our builds. Put on one zero, their energies agreed within 0.13 meV per atom in nine of ten, but about one magnetic run in fifty ended in another state."}, "notes": ["The moments are spins alone, and a site's is that within a sphere whose radius is about 0.4 of its atom's shortest bond.", "A label such as O1 counts that element's sites, in the structure's order.", "In our tests on ten oxides and oxychlorides of divalent Cu, the gap in r²SCAN with a U missed measured ones by 0.4 eV on average, and was from 1.0 too narrow to 0.4 too wide."], "caution": "Some of these results are doubtful; see the notes after them.", "values": {"magnetic_order": "antiferromagnetic", "kind_of_order_is_decided_in_this_method": true, "net_moment_μB_per_formula_unit": 0.0, "site_moments_μB": {"Cu": [0.76, -0.76], "O1": [0.07, -0.07]}, "list_of_orders": [{"order": "the ground state's order (spins opposed in none of the Cu–Cu pairs at 3.06 Å, all at 5.50 Å and all at 6.56 Å)", "energy_meV_per_magnetic_atom": -1.8}, {"order": "spins opposed in none of the Cu–Cu pairs at 3.06 Å, half at 5.50 Å and half at 6.56 Å", "energy_meV_per_magnetic_atom": -0.9}, {"order": "spins opposed in half of the Cu–Cu pairs at 3.06 Å, all at 5.50 Å and half at 6.56 Å", "energy_meV_per_magnetic_atom": -0.7}, {"order": "parallel spins", "energy_meV_per_magnetic_atom": 0}, {"order": "spins opposed in all of the Cu–Cu pairs at 3.06 Å, all at 5.50 Å and none at 6.56 Å", "energy_meV_per_magnetic_atom": 0.4}]}, "structure": {"cell": {"a": 9.465, "b": 9.081, "c": 4.941, "beta": 104.17}, "sites": [["Cu", "4e", 0, 0.099, 0.25], ["Mg", "4e", 0, 0.7322, 0.25], ["Si", "8f", 0.2029, 0.4106, 0.2951], ["O", "8f", 0.1195, 0.0972, 0.6281], ["O", "8f", 0.1225, 0.272, 0.133], ["O", "8f", 0.1515, 0.4431, 0.5886]], "relaxed_in": "r²SCAN+U (U = 3 eV on Cu)", "starting_structure": "a calculated one from the Alexandria database"}, "ground_state": {"method": "r²SCAN+U", "program": "dft", "energy_above_hull_meV_per_atom": 47}, "notes_on_the_results": {"notes": ["By their coarse meshes of k-points, the list's energies can be several meV off.", "The crystal's relaxation moved far from the starting structure.", "Another structure of this formula, one from the Materials Project in space group Pbca, lies 39 meV per atom below the crystal.", "Spins are parallel out to 4.94 Å, and opposed in all of the Cu–Cu pairs at 5.50 Å and in all at 6.46 Å. The spins form alternating (100) layers, 4.6 Å apart.", "This is the lowest state found from 16 collinear starts. The list's distances and energies, per Cu, are from rougher runs with fewer k-points, on the structure relaxed from parallel spins. With the full k-points, and relaxed only where that promised a gain, this state lies 1.8 meV per Cu below parallel spins. Relaxing this order promised next to no gain, so its structure is the one to which the parallel start relaxed. The list leaves out further states, from +0.3 up.", "The electrons with a U may settle in several states, and this is the lowest that a search found in this cell."]}}